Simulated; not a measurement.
{"formula": "TlCa2PuBr8", "space_group": "P2/m", "property": "orbital make-up of the electronic states", "method": {"name": "r²SCAN+U (U = 1 eV on Pu), with Löwdin's projections of the states", "program": "dft", "known_error": "We haven't tested it with a U on an f shell, and without a U another choice of orbitals often changes a share by 10 to 60% of itself, and typically moves a centre by 0.1 eV, or by 0.3 for an early metal's d and 0.7 for a metal's p."}, "notes": ["The DFT code projects the states on free atoms' orbitals, made orthogonal by Löwdin's method, and our own script averages over energy, so counts and shares are approximate.", "A shell's centre is the mean energy of the middle 80% of its filled states, over all its element's atoms, and its marks are the means around their 10% and 90% points. Its count includes its share of the bonds, so a formally empty shell has one too.", "Energies are from the valence-band top, and states are counted down to −12 eV, or −17 for Tl 6s, Tl 6p, Pu 6d and Br 4p. A shell may have gaps between its marks, so its centre is a mean and needn't be a level. Weight in a distant band can pull a mark far out, and the centre too.", "The U lowers the filled states of the shell that it acts on and raises the empty ones, so these figures depend on its size.", "In reality the 5f states of Pu are much changed by spin–orbit coupling and by correlation, which are left out, so their figures are only a rough guide.", "The shares of the highest filled and the lowest empty state are means over any states that are degenerate with them. Those within 0.3 eV can differ, since a flatter band nearby can outweigh that state.", "The rest of the states lies in shells that aren't named, such as most elements' outer s, or in no orbital, as between the atoms. Most metals' empty p shells aren't projected on, so their neighbours' counts and shares take in part of that weight.", "The empty d shell of Ca is projected on for the shares, and not for the counts.", "The d shells of Ca and Pu are wide enough to take in part of the neighbours' states, so their weight in the filled states can be too high.", "These states are calculated without spin–orbit coupling, which would split Br 4p and Tl 6p.", "The remaining notes are on the crystal's structure and ground state.", "r²SCAN+U can choose the wrong magnetic order, or give one to a crystal that really has none."], "caution": "The crystal's structure or ground state is in some doubt; see the notes after the results.", "structure": {"cell": {"a": 6.766, "b": 8.98, "c": 7.076, "beta": 90.36}, "sites": [["Tl", "1a", 0, 0, 0], ["Ca", "2l", 0.5, 0.2457, 0.5], ["Pu", "1b", 0, 0.5, 0], ["Br", "2m", 0.2689, 0, 0.6302], ["Br", "2n", 0.2613, 0.5, 0.6625], ["Br", "4o", 0.2539, 0.2794, 0.1632]], "relaxed_in": "r²SCAN+U (U = 1 eV on Pu)", "starting_structure": "a calculated one from the Alexandria database"}, "values": {"filled_shells": {"Tl 6s": {"electrons_per_atom": 2.0, "centre_eV": -3.33, "lower_mark_eV": -4.7, "upper_mark_eV": -0.3}, "Tl 6p": {"electrons_per_atom": 0.8, "centre_eV": null, "lower_mark_eV": null, "upper_mark_eV": -1.6}, "Pu 6d": {"electrons_per_atom": 1.8, "centre_eV": null, "lower_mark_eV": null, "upper_mark_eV": -1.8}, "Pu 5f": {"electrons_per_atom": 5.2, "centre_eV": -0.94, "lower_mark_eV": -2.2, "upper_mark_eV": -0.2}, "Br 4p": {"electrons_per_atom": 5.5, "centre_eV": -2.12, "lower_mark_eV": -3.2, "upper_mark_eV": -1.1}}, "shares_within_0.3_eV_of_the_valence_band_top_percent": {"Pu 5f": 63, "Br 4p": 26, "Tl 6s": 9, "Ca 3d": 1, "the rest": 1}, "shares_within_0.3_eV_of_the_conduction_band_bottom_percent": {"Pu 5f": 92, "Br 4p": 6, "the rest": 1}, "shares_of_the_highest_filled_state_percent": {"Br 4p": 61, "Tl 6s": 22, "Pu 5f": 16, "Ca 3d": 1, "the rest": 1}, "shares_of_the_lowest_empty_state_percent": {"Pu 5f": 94, "Br 4p": 4, "Ca 3d": 1, "the rest": 1}, "other_spins_edge_below_the_valence_band_top_eV": 0.1, "other_spins_edge_above_the_conduction_band_bottom_eV": 1.68, "top_and_bottom_have_opposite_spins": false}, "ground_state": {"method": "r²SCAN+U", "program": "dft", "energy_above_hull_meV_per_atom": 51, "magnetic_order": "ferromagnetic", "kind_of_order_is_decided_in_this_method": false}, "notes_on_the_results": {"notes": ["Part of Tl 6p lies far down, among the s bands, which pull its lower mark down to −14.2 eV, and can pull its centre too, which comes out at −4.43 eV, so neither is given as a value.", "Part of Pu 6d lies far down, among the s bands, which pull its lower mark down to −14.4 eV, and can pull its centre too, which comes out at −4.94 eV, so neither is given as a value.", "The remaining notes are on the crystal's structure and ground state.", "The ground state's moments on plutonium are the spins alone, without the orbital moments that spin–orbit coupling brings. The real moments on plutonium, and their order, may be quite different, or they may vanish.", "The magnetic order is undecided, since the lowest states are too close to rank with confidence.", "The gap depends on the order: in r²SCAN+U and on the same k-points, another state, with opposed spins and no net moment, has a gap that is 0.06 eV wider.", "The electrons with a U may settle in several states, and this is the lowest that a search found in this cell."]}, "run_times": {"this_property": ["r²SCAN+U single point with density of states, 2 runs (12 atoms, 48 k-points, 448-point k-mesh for the density of states, spin-polarised): 1.7 to 2.2 min each on 16 vCPUs (Intel Xeon).", "Of these, the runs added for the analysis of the shells (methods run: r²SCAN+U) used 35 vCPU-minutes.", "Of these, the runs added for the analysis of the band edges (methods run: r²SCAN+U) used 28 vCPU-minutes.", "A calculation may also rest on runs that weren't added for it."]}}